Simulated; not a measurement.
{"formula": "KSn3Cl7", "space_group": "C2/m", "property": "band gap", "method": {"name": "HSE06, without phonons or spin–orbit coupling, but for the values that name the coupling", "program": "dft", "known_error": "In our tests on 31 oxides and halides of Zn, Cd, Ga, In, Ge, Sn or Sb, HSE06's gap was nearly always narrower than the measured one, by 0.55 eV on average."}, "notes": ["HSE06's band edges were sought on its k-mesh, at points where the ground state's bands lie at or near their edges, and where its own levels pointed to a narrower gap. So a place that symmetry doesn't fix is usually taken from those bands, and is only rough.", "The change that spin–orbit coupling makes to the gap is from HSE06 made self-consistent with it.", "Coordinates of k are in the reciprocal axes of the conventional cell."], "structure": {"cell": {"a": 8.949, "b": 10.468, "c": 6.914, "beta": 108.35}, "sites": [["K", "2a", 0, 0, 0], ["Sn", "2b", 0, 0.5, 0], ["Sn", "4h", 0, 0.2692, 0.5], ["Cl", "2c", 0, 0, 0.5], ["Cl", "4i", 0.3426, 0, 0.2906], ["Cl", "8j", 0.1759, 0.2914, 0.2198]], "relaxed_in": "r²SCAN+rVV10", "starting_structure": "a calculated one from the Alexandria database"}, "values": {"band_gap_eV": 3.13, "gap_type": "indirect", "valence_top_at": "near k = (0, 0.88, 0)", "conduction_bottom_at": "near k = (0.01, 0.44, 0.47)", "least_direct_gap_eV": 3.48, "least_direct_gap_at": "near k = (0.01, 0.44, 0.47)", "band_gap_with_spin_orbit_eV": 3.08, "least_direct_gap_with_spin_orbit_eV": 3.43}, "ground_state": {"method": "r²SCAN+rVV10", "program": "dft", "energy_above_hull_meV_per_atom": 82, "band_gap_eV": 2.59, "band_gap_with_spin_orbit_eV": 2.54, "magnetic_order": "none"}, "run_times": {"this_property": ["HSE06 single point with band energies, 2 runs (11 atoms): 13 s (12 k-points, bands at 2 k-points) and 24 s (45 k-points, bands at 9 k-points) on 16 vCPUs (Intel Xeon).", "HSE06+SOC single point with band energies (11 atoms, 12 k-points, bands at 2 k-points): 97 s on 16 vCPUs (Intel Xeon).", "Together these used 36 vCPU-minutes."]}}